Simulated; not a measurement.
{"formula": "Rb4PoO5", "space_group": "P-1", "property": "electric field gradients and quadrupole couplings", "method": {"name": "r²SCAN", "program": "dft", "known_error": "In our tests on 74 crystals, 83 quadrupole couplings of various elements lay typically 10% from the measured ones, and within 25% four times in five, though small ones can be far off."}, "notes": ["The gradients are for atoms at rest. Vzz is the tensor's principal value of largest size. A coupling is the size of eQVzz/h, for the isotope's tabulated quadrupole moment Q (Stone, IAEA, INDC(NDS)-0833, 2021). A site's number counts its element's sites in the structure's order.", "Spin–orbit coupling is left out, which can move the gradients at and beside Po. In our tests it moved some heavy elements' by next to nothing, and Bi's in Bi₂Se₃ by over half.", "We haven't compared a gradient at Po with measurement, so the known error doesn't cover it.", "The remaining notes are on the crystal's structure and ground state.", "Nearly all the compounds of Po from which the hull is built are copies of like elements' compounds, so a missing competing phase is likelier than usual."], "caution": "Some of these results are doubtful; see the notes after them.", "structure": {"cell": {"a": 6.767, "b": 6.804, "c": 9.884, "alpha": 109.46, "beta": 99.59, "gamma": 104.59}, "sites": [["Rb", "1a", 0, 0, 0], ["Rb", "1f", 0.5, 0, 0.5], ["Rb", "2i", 0.0109, 0.6229, 0.211], ["Rb", "2i", 0.0236, 0.8076, 0.5971], ["Rb", "2i", 0.4985, 0.199, 0.904], ["Po", "2i", 0.496, 0.4088, 0.3107], ["O", "2i", 0.2984, 0.4155, 0.1335], ["O", "2i", 0.2968, 0.1016, 0.2705], ["O", "2i", 0.3033, 0.2874, 0.6524], ["O", "2i", 0.3077, 0.7297, 0.7931], ["O", "2i", 0.3289, 0.5608, 0.4674]], "relaxed_in": "r²SCAN", "starting_structure": "a guess, made by putting other elements into another crystal's structure, with its cell estimated from like compounds, by learned potentials and a fit to DFT's volumes"}, "values": {"sites": {"Rb1": {"Vzz_1e21_V_per_m2": -19.0, "asymmetry": 0.43, "Vzz_axis": "at 28° to its shortest bond (to O)", "isotope": "87Rb", "quadrupole_coupling_size_MHz": 61.5, "highest_NQR_line_MHz": 31.7}, "Rb2": {"Vzz_1e21_V_per_m2": -16.1, "asymmetry": 0.59, "Vzz_axis": "at 35° to its shortest bond (to O)", "isotope": "87Rb", "quadrupole_coupling_size_MHz": 51.8, "highest_NQR_line_MHz": 27.4}, "Rb3": {"Vzz_1e21_V_per_m2": -11.2, "asymmetry": 0.96, "Vzz_axis": "at 26° to its shortest bond (to O)", "isotope": "87Rb", "quadrupole_coupling_size_MHz": 36.1, "highest_NQR_line_MHz": 20.7}, "Rb4": {"Vzz_1e21_V_per_m2": -10.6, "asymmetry": 0.31, "Vzz_axis": "at 30° to its shortest bond (to O)", "isotope": "87Rb", "quadrupole_coupling_size_MHz": 34.3, "highest_NQR_line_MHz": 17.4}, "Rb5": {"Vzz_1e21_V_per_m2": 10.2, "asymmetry": 0.3, "Vzz_axis": "at 65° to its shortest bond (to O)", "isotope": "87Rb", "quadrupole_coupling_size_MHz": 33.0, "highest_NQR_line_MHz": 16.7}, "Po": {"Vzz_1e21_V_per_m2": -19.8, "asymmetry": 0.81}, "O1": {"Vzz_1e21_V_per_m2": 13.8, "asymmetry": 0.21, "isotope": "17O", "quadrupole_coupling_size_MHz": 8.52, "highest_NQR_line_MHz": 2.53}, "O2": {"Vzz_1e21_V_per_m2": 15.9, "asymmetry": 0.04, "isotope": "17O", "quadrupole_coupling_size_MHz": 9.82, "highest_NQR_line_MHz": 2.94}, "O3": {"Vzz_1e21_V_per_m2": 15.8, "asymmetry": 0.04, "isotope": "17O", "quadrupole_coupling_size_MHz": 9.78, "highest_NQR_line_MHz": 2.93}, "O4": {"Vzz_1e21_V_per_m2": 14.0, "asymmetry": 0.15, "isotope": "17O", "quadrupole_coupling_size_MHz": 8.65, "highest_NQR_line_MHz": 2.58}, "O5": {"Vzz_1e21_V_per_m2": -10.7, "asymmetry": 0.86, "isotope": "17O", "quadrupole_coupling_size_MHz": 6.62, "highest_NQR_line_MHz": 1.79}}}, "ground_state": {"method": "r²SCAN", "program": "dft", "energy_above_hull_meV_per_atom": 0, "magnetic_order": "none"}, "notes_on_the_results": {"notes": ["Where the asymmetry is near 1, Vzz's sign and axis say little.", "The remaining notes are on the crystal's structure and ground state.", "Spin–orbit coupling narrows the gap in r²SCAN little, if at all. In our tests on such compounds of Pb, Bi or Po, that gap was typically 20 to 30% narrower than HSE06's, which may itself be too wide."]}, "run_times": {"this_property": ["r²SCAN single point with electric field gradients (20 atoms, 120 k-points): 17 s on 16 vCPUs (Intel Xeon)."]}}